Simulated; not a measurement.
{"formula": "ZrAgIn", "space_group": "P6_3/mmc", "property": "orbital make-up of the electronic states", "method": {"name": "r²SCAN, with Löwdin's projections of the states", "program": "our DFT code", "known_error": "In our tests on 61 crystals, our DFT code and VASP agreed within 0.05 eV on a centre and 1 point on a share nine times in ten, but another choice of orbitals often changes a share by 10 to 60% of itself, and typically moves a centre by 0.1 eV, or by 0.3 for an early metal's d and 0.7 for a metal's p."}, "notes": ["Our DFT code projects the states on free atoms' orbitals, made orthogonal by Löwdin's method, and our own script averages over energy, so counts and shares are approximate.", "A shell's centre is the mean energy of the middle 80% of its filled states, over all its element's atoms, and its marks are the means around their 10% and 90% points. Its count includes its share of the bonds, so a formally empty shell has one too.", "Energies are from the Fermi level, and states are counted down to −12 eV, or −17 for Zr 4d, In 5s and In 5p. A shell may have gaps between its marks, so its centre is a mean and needn't be a level. Weight in a distant band can pull a mark far out, and the centre too.", "Densities of states are of both spins, and are converged to about 5%, except beside narrow peaks and in dips. Those at the Fermi level are averaged over about 0.1 eV, so beside a steep edge they take in its tail.", "The rest of the states lies in shells that aren't named, such as most elements' outer s, or in no orbital, as between the atoms. Most metals' empty p shells aren't projected on, so their neighbours' counts and shares take in part of that weight.", "These states are calculated without spin–orbit coupling, which would split In 5p."], "values": {"filled_shells": {"Zr 4d": {"electrons_per_atom": 3.1, "centre_eV": -1.73, "lower_mark_eV": -5.4, "upper_mark_eV": -0.2}, "Ag 4d": {"electrons_per_atom": 9.7, "centre_eV": -5.35, "lower_mark_eV": -6.0, "upper_mark_eV": -4.5}, "In 5s": {"electrons_per_atom": 1.2, "centre_eV": -6.15, "lower_mark_eV": -7.9, "upper_mark_eV": -2.4}, "In 5p": {"electrons_per_atom": 2.6, "centre_eV": -2.58, "lower_mark_eV": -5.8, "upper_mark_eV": -0.5}}, "states_at_the_fermi_level_per_eV_per_atom": 0.75, "mean_states_per_eV_per_atom_in_ranges_from_the_fermi_level": {"−1.5 to 0 eV": 0.64, "−0.3 to 0 eV": 0.69, "0 to 0.3 eV": 0.67, "0 to 1.5 eV": 0.65}, "shares_at_the_fermi_level_percent": {"Zr 4d": 67, "In 5p": 19, "Ag 4d": 5, "In 5s": 1, "the rest": 7}, "states_at_the_fermi_level_per_eV_per_atom_of_its_element": {"Zr 4d": 1.51, "Ag 4d": 0.12, "In 5s": 0.018, "In 5p": 0.44}}, "structure": {"cell": {"a": 4.763, "c": 6.238}, "sites": [["Zr", "2a", 0, 0, 0], ["Ag", "2c", "1/3", "2/3", 0.25], ["In", "2d", "1/3", "2/3", 0.75]], "relaxed_in": "r²SCAN", "starting_structure": "a calculated one from the Alexandria database"}, "ground_state": {"method": "r²SCAN", "program": "our DFT code", "energy_above_hull_meV_per_atom": 50, "magnetic_order": "none"}, "notes_on_the_results": {"notes": ["Within 1.5 eV of the Fermi level the density of states, per eV and atom and averaged over about 0.1 eV, is highest (1.04) at +1.00 eV. Within 1.5 eV of the Fermi level it is lowest (0.32) at +0.60 eV.", "The remaining notes are on the crystal's structure and ground state.", "Another structure of this formula, one from Alexandria in space group Cmcm, lies 11 meV per atom below the crystal."]}, "run_times": {"this_property": ["Our DFT code, r²SCAN single point with density of states (6 atoms, 486 k-points, 2,816-point k-mesh for the density of states): 39 s on 4 vCPUs (Intel Xeon)."]}}